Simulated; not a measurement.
{"formula": "Mg4AuZn3", "space_group": "R-3m", "property": "electric field gradients and quadrupole couplings", "method": {"name": "r²SCAN", "program": "dft", "known_error": "These runs use's own PAW data, which differ from the ground state's."}, "notes": ["The gradients are for atoms at rest. Vzz is the tensor's principal value of largest size. A coupling is the size of eQVzz/h, for the isotope's tabulated quadrupole moment Q (Stone, IAEA, INDC(NDS)-0833, 2021). A site's number counts its element's sites in the structure's order.", "Spin–orbit coupling is left out, which can move the gradients at and beside Au. In our tests it moved some heavy elements' by next to nothing, and Bi's in Bi₂Se₃ by over half."], "caution": "Some of these results are doubtful; see the notes after them.", "values": {"sites": {"Mg1": {"Vzz_1e21_V_per_m2": -0.39, "asymmetry": 0.0, "isotope": "25Mg", "quadrupole_coupling_size_MHz": 1.89, "highest_NQR_line_MHz": 0.567}, "Mg2": {"Vzz_1e21_V_per_m2": 0.35, "asymmetry": 0.0, "isotope": "25Mg", "quadrupole_coupling_size_MHz": 1.66, "highest_NQR_line_MHz": 0.499}, "Au": {"Vzz_1e21_V_per_m2": 1.43, "asymmetry": 0.0, "Vzz_axis": "along c (towards a neighbouring Mg)", "isotope": "197Au", "quadrupole_coupling_size_MHz": 18.9, "highest_NQR_line_MHz": 9.47}, "Zn1": {"Vzz_1e21_V_per_m2": -0.65, "asymmetry": 0.0, "isotope": "67Zn", "quadrupole_coupling_size_MHz": 1.91, "highest_NQR_line_MHz": 0.573}, "Zn2": {"Vzz_1e21_V_per_m2": 0.0}}}, "structure": {"cell": {"a": 4.612, "c": 22.564}, "sites": [["Mg", "6c", 0, 0, 0.1236], ["Mg", "6c", 0, 0, 0.3737], ["Au", "3a", 0, 0, 0], ["Zn", "3b", 0, 0, 0.5], ["Zn", "6c", 0, 0, 0.2472]], "relaxed_in": "r²SCAN", "starting_structure": "a calculated one from the Alexandria database"}, "ground_state": {"method": "r²SCAN", "program": "dft", "energy_above_hull_meV_per_atom": 78, "magnetic_order": "none"}, "notes_on_the_results": {"notes": ["At Au, a coarser mesh of k-points changes the gradient by 16%.", "By Löwdin's projections in the DFT code, Au's d orbitals hold 9.82 electrons, and dxy + dx²−y² − (dxz + dyz)/2 − dz² is 0.00, with z along the axis of Vzz. These counts move charge from anions to cations, so they compare only between sites with like neighbours, and to about 0.03 electron. A positive imbalance makes Vzz more positive, but uneven p orbitals, which aren't counted, often outweigh it.", "At Zn2, Vzz is under 0.005 in size, and is counted as zero.", "The gradient at Au is less sure than the known error says. Those of linear gold(I) were 11 to 38% too small, and those of square-planar gold(III) up to 1.9 mm/s off, most of all where the measured one is near zero.", "At Mg1, Mg2 and Zn1, a coarser mesh of k-points may change the gradient by up to a quarter, or by 0.04 × 10²¹ V/m² where it is small."]}, "run_times": {"this_property": ["r²SCAN single point with electric field gradients (8 atoms, 2,916 k-points): 37 s on 4 vCPUs (Intel Xeon).", "r²SCAN single point with electric field gradients on a coarser k-mesh as a check (8 atoms, 1,372 k-points): 32 s on 4 vCPUs (Intel Xeon).", "r²SCAN single point (8 atoms, 864 k-points): 31 s on 4 vCPUs (Intel Xeon).", "Together these used 6.7 vCPU-minutes."]}}